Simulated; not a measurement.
{"material": "amorphous Ge₃₁Sb₁₆Se₅₃", "family": "selector and phase-change alloys", "design": {"base": "Se", "second": "Ge", "second_percent": 31, "third": "Sb", "third_percent": 16, "fourth": null, "fourth_percent": 0}, "nominal_atomic_percent": {"Ge": 31.0, "Sb": 16.0, "Se": 53.0}, "method": "One cell of this glass, which learned potentials quenched from the melt and DFT then relaxed. One cell's values scatter about the glass's. The melts were cooled under a load, which was chosen to bring six trial glasses near their measured densities. So fast a quench leaves more disorder than a real glass has, and the composition may really crystallise or unmix. VASP then calculated the cells in r²SCAN+rVV10 at one k-point, without spin. A cell counts as relaxed if no force is over 0.15 eV/Å. A learned potential proposes how the ions follow a strain or a field, and directions in which it slides are pinned. That can leave one cell's modulus a fifth too high. The moduli are Voigt's averages, an upper bound. Neighbours are counted within 0.4 Å of the sum of their covalent radii but not across four-membered rings, and their means are over the atoms. The mean bond length averages each kind of bond's median. The formation energy is from the elements' crystals and molecules, whose runs had their own cutoff and k-meshes, with no correction. The electrons' responses are plain r²SCAN's. The spectrum is of independent electrons on a finer mesh, with the empty bands raised by HSE06's shift. Tauc's line is fitted where α is 100,000 to 400,000 per cm. The index is at 1550 nm, from that spectrum alone. The index leaves out the defects' absorption, below the Tauc gap or under 0.25 eV in r²SCAN. A nearly gapless cell's index can be a fifth from the others'.", "check_against_measurements": {"summary": "Against measurements on chalcogenide films and glasses, this method's mean error, and its root-mean-square error in a change, were: density 3% low and 4% (32 cases, and 1 with no value); Young's modulus 14% low and 20% (32 cases); index 7% high and 11% (18 cases); dielectric constant κ 4% high and 24% (8 cases, and 2 with no value); Tauc gap 22% low and 29% (27 cases). Over amorphous materials of all sorts, they were 1% high and 2% for 50 bond lengths, and 1% high and 13% for 53 coordination numbers. Between like materials the Tauc gap did no better than predicting no change. There were too few cases to judge dielectric constant κ. No formation energy or thermal conductivity was compared.", "properties": {"density": {"bar": "met", "least_change_taken_as_resolved": "10%"}, "Young's modulus": {"bar": "missed, with an error in a change of 20%, against a bar of 13% and 44% for predicting no change", "least_change_taken_as_resolved": "22%"}, "refractive index": {"bar": "missed, with an error in a change of 11%, against a bar of 3.5% and 22% for predicting no change", "least_change_taken_as_resolved": "13%"}, "mean bond length": {"bar": "missed, with an error in a change of 2.7% among films, against a bar of 2% and 22% for predicting no change", "least_change_taken_as_resolved": "4%"}, "mean coordination number": {"bar": "missed, with an error in a change of 13% (15% among films), against a bar of 10% and 69% for predicting no change", "least_change_taken_as_resolved": "17%"}}, "failed": {"Tauc gap, between like materials": "an error in a change of 29%, against a bar of 9% and 24% for predicting no change"}}, "atoms_in_the_cell": {"Ge": 31, "Sb": 16, "Se": 53}, "density_g_per_cm3": 4.963, "youngs_modulus_gpa": 22.796, "mean_coordination": 2.8, "mean_bond_length_angstrom": 2.531, "formation_energy_ev_per_atom": -0.147, "static_dielectric_constant": 23.334, "refractive_index": 3.329, "tauc_gap_ev": 1.066, "bulk_modulus_gpa": 17.119, "shear_modulus_gpa": 8.918, "electronic_dielectric_constant": 10.245, "hse06_gap_between_levels_at_gamma_ev": 1.273, "failures": [], "structure_from_the_learned_potential": {"cubic_cell_side_angstrom": 14.106, "positions_angstrom": {"Ge": [[6.972, 9.827, 6.619], [9.182, 0.031, 8.868], [10.266, 7.987, 3.496], [5.356, 9.829, 4.228], [10.656, 7.563, 10.614], [2.786, 6.224, 7.252], [13.706, 3.677, 1.222], [5.095, 2.837, 6.227], [7.591, 8.243, 13.542], [13.228, 11.017, 9.632], [12.486, 14.056, 0.906], [3.915, 5.795, 11.158], [10.005, 11.627, 1.7], [8.345, 3.334, 9.186], [3.443, 8.465, 1.311], [4.115, 4.806, 8.86], [1.061, 1.211, 4.238], [6.643, 12.577, 1.422], [10.523, 9.654, 11.969], [12.553, 12.549, 4.568], [9.479, 1.114, 2.85], [5.039, 8.42, 13.472], [8.451, 7.767, 1.692], [12.293, 2.858, 9.188], [11.259, 3.3, 5.834], [3.864, 3.254, 2.48], [2.484, 5.211, 13.768], [9.163, 9.882, 4.887], [5.873, 1.978, 1.289], [5.362, 1.043, 9.158], [2.445, 13.168, 9.047]], "Sb": [[10.773, 3.955, 12.794], [7.859, 0.794, 12.205], [3.769, 11.519, 6.474], [2.971, 11.094, 0.881], [10.537, 14.096, 5.47], [6.897, 6.125, 4.662], [13.927, 8.351, 12.249], [7.006, 6.762, 10.1], [13.215, 6.537, 6.618], [6.261, 9.526, 10.012], [13.483, 13.085, 12.586], [0.989, 2.964, 6.407], [2.087, 1.384, 11.619], [8.975, 3.808, 2.295], [13.935, 9.282, 3.897], [9.263, 7.361, 8.34]], "Se": [[8.199, 1.595, 7.397], [12.94, 8.479, 9.738], [7.542, 13.088, 10.261], [6.439, 2.564, 10.941], [0.735, 13.024, 4.948], [6.632, 3.569, 4.385], [12.585, 1.5, 7.064], [9.552, 6.052, 4.78], [12.499, 7.302, 3.004], [11.167, 11.65, 10.903], [12.119, 5.807, 11.462], [3.248, 2.607, 9.028], [7.626, 3.194, 0.144], [12.933, 2.543, 13.211], [1.585, 5.21, 11.587], [4.545, 11.868, 2.858], [8.611, 9.904, 8.677], [3.937, 7.979, 3.569], [6.18, 12.068, 7.135], [8.348, 10.336, 12.71], [10.841, 5.11, 1.007], [0.698, 10.883, 11.748], [10.931, 4.536, 7.952], [3.22, 0.991, 3.25], [8.529, 6.481, 12.257], [12.297, 10.398, 5.613], [10.397, 12.537, 7.639], [3.243, 14.061, 7.003], [4.934, 10.875, 13.309], [11.959, 9.113, 13.788], [3.145, 4.404, 5.488], [5.607, 0.124, 13.775], [9.14, 12.243, 4.007], [12.518, 11.899, 2.229], [0.465, 0.115, 9.899], [0.649, 5.347, 8.308], [7.018, 0.575, 2.988], [5.275, 8.435, 7.829], [4.824, 5.259, 13.343], [13.46, 4.464, 4.925], [1.103, 7.961, 5.7], [3.954, 13.709, 10.856], [6.237, 4.523, 7.764], [2.536, 10.851, 8.716], [1.539, 13.934, 13.705], [6.807, 6.11, 2.064], [2.087, 3.058, 0.561], [3.79, 8.212, 11.367], [9.943, 14.036, 0.73], [10.395, 1.459, 10.368], [1.554, 7.038, 0.915], [13.206, 1.627, 2.691], [7.479, 9.675, 2.87]]}}, "structure_relaxed_by_dft": {"cubic_cell_side_angstrom": 14.104, "positions_angstrom": {"Ge": [[6.879, 9.803, 6.017], [9.188, 0.087, 8.777], [9.926, 8.107, 3.799], [5.446, 9.77, 3.914], [10.813, 7.636, 10.582], [2.769, 6.282, 7.291], [13.822, 3.723, 1.198], [4.968, 2.775, 6.284], [7.568, 8.096, 13.573], [13.162, 11.274, 9.936], [12.231, 0.079, 1.123], [3.975, 5.784, 11.203], [9.945, 11.051, 1.902], [8.379, 3.378, 9.161], [3.439, 8.387, 1.364], [4.093, 4.807, 8.902], [1.219, 1.293, 4.23], [6.652, 12.804, 1.33], [10.439, 9.661, 12.006], [12.563, 12.644, 4.448], [10.043, 0.636, 2.208], [5.042, 8.489, 13.533], [8.328, 7.816, 1.813], [12.329, 2.867, 9.089], [11.234, 3.249, 5.729], [4.135, 3.404, 2.644], [2.511, 5.215, 13.838], [9.581, 9.98, 5.68], [5.955, 2.009, 1.357], [5.431, 1.025, 9.085], [2.482, 13.106, 9.181]], "Sb": [[10.849, 3.979, 12.75], [7.815, 0.878, 12.209], [3.688, 11.295, 6.624], [2.842, 11.02, 1.117], [10.336, 14.012, 5.085], [6.756, 5.963, 4.67], [13.926, 8.628, 12.38], [7.123, 6.78, 9.916], [13.186, 6.554, 6.533], [6.514, 9.595, 9.748], [13.318, 13.664, 12.792], [0.956, 2.982, 6.423], [2.304, 1.417, 11.699], [9.255, 3.273, 2.167], [13.877, 9.23, 3.781], [9.462, 7.439, 8.292]], "Se": [[8.183, 1.668, 7.331], [13.015, 8.646, 9.844], [7.499, 13.162, 10.147], [6.452, 2.632, 10.862], [0.757, 13.091, 4.817], [6.529, 3.397, 4.414], [12.589, 1.501, 6.968], [9.379, 6.007, 4.896], [12.164, 7.388, 3.156], [11.061, 11.769, 11.166], [12.185, 5.803, 11.402], [3.214, 2.621, 9.019], [7.692, 3.194, 0.094], [13.118, 2.648, 13.091], [1.645, 5.223, 11.633], [4.17, 11.739, 3.25], [8.912, 9.965, 8.704], [4.005, 7.894, 3.611], [6.179, 11.966, 6.863], [8.22, 10.219, 12.669], [10.86, 5.01, 1.02], [0.496, 11.175, 12.133], [10.954, 4.553, 7.851], [3.441, 1.099, 3.391], [8.447, 6.385, 12.179], [12.44, 10.508, 5.567], [10.523, 12.693, 7.578], [3.219, 13.869, 7.08], [4.631, 10.913, 13.354], [11.791, 8.968, 13.863], [3.123, 4.48, 5.502], [5.525, 0.35, 13.672], [8.99, 11.928, 4.131], [12.436, 11.906, 2.136], [0.606, 0.258, 9.954], [0.608, 5.432, 8.311], [7.051, 0.558, 2.97], [5.507, 8.448, 7.531], [4.855, 5.272, 13.426], [13.501, 4.492, 4.864], [1.1, 7.96, 5.607], [4.08, 13.694, 10.876], [6.183, 4.499, 7.734], [2.582, 10.777, 8.993], [1.543, 14.06, 13.794], [6.87, 5.976, 2.08], [2.177, 3.102, 0.694], [3.961, 8.196, 11.366], [9.221, 13.053, 0.543], [10.356, 1.51, 10.327], [1.516, 6.979, 1.037], [13.386, 1.671, 2.699], [6.987, 9.845, 2.075]]}}, "run_times": ["melt and quench on a learned NEP in LAMMPS, and an anneal on PET-MAD-S 1.6, 6 runs (100 atoms): 1,256 to 1,270 s each on 4 vCPUs (AMD EPYC).", "r²SCAN+rVV10 relaxation in VASP, 6 runs (100 atoms): 648 to 2,059 s each on 16 vCPUs (AMD EPYC).", "r²SCAN response to a field in VASP, 4 runs (100 atoms): 1,134 to 1,594 s each on 16 vCPUs (AMD EPYC, Intel Xeon).", "r²SCAN+rVV10 force constants in VASP, 4 runs (100 atoms): 498 to 809 s each on 16 vCPUs (AMD EPYC).", "r²SCAN+rVV10 elastic constants in VASP, 6 runs (100 atoms): 617 to 1,114 s each on 16 vCPUs (AMD EPYC).", "HSE06 levels in VASP, 4 runs (100 atoms): 169 to 269 s each on 16 vCPUs (AMD EPYC, Intel Xeon).", "r²SCAN optical spectrum in VASP, 4 runs (100 atoms): 338 to 662 s each on 16 vCPUs (AMD EPYC, Intel Xeon)."]}